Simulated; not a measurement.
{"formula": "CsBiCuCl6", "space_group": "C2", "property": "magnetic ground state among collinear orders", "method": {"name": "r²SCAN+U+rVV10 (U = 3 eV on Cu)", "program": "dft", "known_error": "It can choose the wrong order, or give one to a crystal that really has none, and on three antiferromagnets of divalent Cu in our tests, r²SCAN with a U made the strongest coupling 1.3 to 1.9 times the measured one. Its competing phases and elements may have used any of our builds. Put on one zero, their energies agreed within 0.13 meV per atom in nine of ten, but about one magnetic run in fifty ended in another state."}, "notes": ["The moments are spins alone, and a site's is that within a sphere whose radius is about 0.4 of its atom's shortest bond.", "A label such as Cl1 counts that element's sites, in the structure's order.", "The values with spin–orbit coupling rest on a further run, with no atom moved and the spins started along c. All the others leave it out.", "In our tests on five chlorides and bromides, the gap in r²SCAN with a U was up to 1.5 eV too narrow.", "Where Cu is beyond divalent, the gap and the moments can be false: r²SCAN with a U gave both to LaCuO₃, whose films are paramagnetic metals (Wang et al., arXiv:2504.07369, 2025)."], "caution": "Some of these results are doubtful; see the notes after them.", "structure": {"cell": {"a": 7.01, "b": 11.065, "c": 7.689, "beta": 95.78}, "sites": [["Cs", "2a", 0, 0, 0], ["Bi", "2b", 0, 0.6474, 0.5], ["Cu", "2b", 0, 0.2986, 0.5], ["Cl", "4c", 0.1339, 0.443, 0.6871], ["Cl", "4c", 0.1971, 0.7846, 0.7334], ["Cl", "4c", 0.1713, 0.1525, 0.6644]], "relaxed_in": "r²SCAN+U+rVV10 (U = 3 eV on Cu)", "starting_structure": "a calculated one from the Alexandria database"}, "values": {"magnetic_order": "ferromagnetic", "kind_of_order_is_decided_in_this_method": false, "net_moment_μB_per_formula_unit": 1.0, "magnetisation_T": 0.039, "site_moments_μB": {"Cu": 0.61, "Cl1": 0.08, "Cl3": 0.07}, "with_spin_orbit": {"sizes_of_spin_moments_μB": {"Cu": 0.61}, "net_spin_moment_μB_per_formula_unit": 1.0}, "without_it_on_the_same_k_points": {"sizes_of_spin_moments_μB": {"Cu": 0.61}, "net_spin_moment_μB_per_formula_unit": 1.0}, "list_of_orders": [{"order": "spins opposed in half of the Cu–Cu pairs at 6.55 Å and none at 7.69 Å", "energy_meV_per_magnetic_atom": -0.3}, {"order": "spins opposed in none of the Cu–Cu pairs at 6.55 Å and all at 7.69 Å", "energy_meV_per_magnetic_atom": -0.2}, {"order": "spins opposed in all of the Cu–Cu pairs at 6.55 Å and all at 7.69 Å", "energy_meV_per_magnetic_atom": -0.2}, {"order": "spins opposed in half of the Cu–Cu pairs at 6.55 Å and all at 7.69 Å", "energy_meV_per_magnetic_atom": -0.1}, {"order": "parallel spins", "energy_meV_per_magnetic_atom": 0}]}, "ground_state": {"method": "r²SCAN+U+rVV10", "program": "dft", "energy_above_hull_meV_per_atom": 62}, "notes_on_the_results": {"notes": ["By their coarse meshes of k-points, the list's energies can be several meV off.", "The lowest orders that were compared lie within 1 meV per magnetic atom of each other, so in this method the crystal would order only below about 10 K, if at all, unless other pairs of spins couple more strongly.", "The magnetic order is undecided, since the lowest states are too close to rank with confidence. One of them has opposed spins and no net moment, and the values are for another.", "No state is clearly lower than this one, of those found from seven collinear starts. The list's distances and energies, per Cu, are from rougher runs with fewer k-points, on the structure relaxed from parallel spins. With the full k-points, and relaxed only where that promised a gain, the best other state lies 0.2 meV per Cu lower. That is so slight that parallel spins are shown by convention. The gap depends on the order: in r²SCAN+U+rVV10 and on the same k-points, another state, with opposed spins and no net moment, has a gap that is 0.06 eV wider. The list leaves out further states, from 0.0 up.", "The electrons with a U may settle in several states, and this is the lowest that a search found in this cell."]}}